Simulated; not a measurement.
{"formula": "Ag2CuAsS4", "space_group": "I-4", "property": "surface energy and band edges", "of": {"face": "(1 1 0)", "termination": "half a plane of AgCu, with S at 0.21 Å beneath it as cut"}, "method": {"name": "r²SCAN on a slab, with HSE06 for the band edges that are marked so", "program": "dft", "known_error": "In our tests on ten faces, ionisation energies were on average 0.4 eV off in HSE06 and 0.8 in r²SCAN, and up to 1.1 and 1.7 too low (MgO), and seven faces' affinities 0.3 and 0.4 eV off on average, and up to 0.9 and 1.2; the surface energy is untested."}, "notes": ["The cut leaves half of one plane on each side, and a face that ends in a whole plane can have very different values.", "The cut breaks 9.6 Ag–S (2.53 to 2.58 Å) and 4.8 Cu–S (2.28 Å) bonds per nm², for the two new faces together.", "The slab is bare and stoichiometric. A learned potential (PET-OMat) chose its cut and starting positions, from which r²SCAN relaxed it, with its middle held. A reconstruction may have been missed.", "The remaining notes are on the crystal's structure and ground state.", "r²SCAN puts Cu's and Ag's filled d levels too high, so such a compound's gap is typically 0.6 to 1.1 eV too narrow, and can close."], "caution": "Some of these results are doubtful; see the notes after them.", "values": {"surface_energy_J_per_m2": 0.41, "ionisation_energy_eV": 5.54, "electron_affinity_eV": 4.95, "ionisation_energy_hse06_eV": 6.01, "electron_affinity_hse06_eV": 4.67, "gap_at_face_eV": 0.59, "tensile_surface_stress_averaged_over_directions_N_per_m": 0.1, "outer_atoms_move_out_from_slab_middle_A": {"Cu": -0.96, "Ag": -0.73}}, "structure": {"cell": {"a": 5.696, "c": 10.343}, "sites": [["Ag", "2a", 0, 0, 0], ["Ag", "2c", 0, 0.5, 0.25], ["Cu", "2b", 0, 0, 0.5], ["As", "2d", 0, 0.5, 0.75], ["S", "8g", 0.2045, 0.7426, 0.6251]], "relaxed_in": "r²SCAN", "starting_structure": "a calculated one from the Alexandria database", "slab": {"atoms": 80, "thickness_A": 20.1, "surface_cell": {"a": 8.06, "b": 10.34, "gamma": 90.0}}}, "ground_state": {"method": "r²SCAN", "program": "dft", "energy_above_hull_meV_per_atom": 13, "magnetic_order": "none"}, "notes_on_the_results": {"notes": ["Relaxing moves Ag atoms by up to 1.3 Å, so the values are of a face that has rearranged, and may no longer end as it was cut.", "Another cut of this face gives 0.43 J/m², as the mean of its two sides."]}, "run_times": {"this_property": ["The learned potential PET-OMat, first guess at the structure, which DFT may not use (8 atoms): 14 s on 4 vCPUs (Intel Xeon).", "The learned potential PET-OMat, screening and relaxations of candidate slabs, 3 runs (at most 128 atoms): from 44 s (1 face) to 7.4 min (14 faces) on 16 vCPUs, summing to 9.8 min.", "r²SCAN single point, 20 runs: from 16 s (24 atoms, 25 k-points, cell with vacuum) to 2.8 min (40 atoms, 90 k-points, cell with vacuum) on 16 vCPUs (AMD EPYC), summing to 23 min.", "r²SCAN single point, 5 runs: from 21 s (24 atoms, 9 k-points, cell with vacuum) to 46 s (16 atoms, 108 k-points) on 4 vCPUs (AMD EPYC), summing to 2.4 min.", "r²SCAN relaxation in a fixed cell, 9 runs (cell with vacuum): from 26 s (24 atoms, 16 k-points, 6 steps) to 3.4 min (80 atoms, 12 k-points, 6 steps) on 16 vCPUs (AMD EPYC), summing to 14 min.", "r²SCAN single point with band energies, 3 runs (cell with vacuum): from 77 s (32 atoms, 25 k-points, bands at 38 k-points) to 4.3 min (80 atoms, 15 k-points, bands at 17 k-points) on 16 vCPUs (AMD EPYC), summing to 8.3 min.", "r²SCAN single point with band energies (8 atoms, 5×5×5 k-mesh, bands at 1 k-point): 11 s on 4 vCPUs (AMD EPYC).", "HSE06 single point with band energies (8 atoms, 5×5×5 k-mesh, bands at 3 k-points): 51 s on 16 vCPUs (AMD EPYC).", "HSE06 single point, 4 runs (cell with vacuum): from 6.0 min (24 atoms, 9 k-points) to 48 min (48 atoms, 4 k-points) on 16 vCPUs (AMD EPYC), summing to 2.1 h.", "Together these used 48 vCPU-hours.", "These runs were for 5 cuts of its faces together."]}}